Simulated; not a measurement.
{"formula": "LaCuSnSe2S", "space_group": "Cmcm", "property": "Bader charges", "method": {"name": "r²SCAN, with Bader's analysis of the density", "program": "our DFT code", "known_error": "In our tests on over 100 crystals, our DFT code's and VASP's mean charges of an element differed by 0.01 e in the median, and by about 0.3 e at most, in perchlorates, where our DFT code's match a calculation with all the electrons."}, "notes": ["A Bader charge is not an oxidation state: in a salt it's usually smaller, and in an alloy it also counts how the atoms share the space.", "Our own script averages the atoms' charges, and gives any maximum of the density on a bond between two like atoms of a non-metal or metalloid to those atoms.", "The values leave out spin–orbit coupling.", "The remaining notes are on the crystal's structure and ground state.", "r²SCAN puts Cu's and Ag's filled d levels too high, so such a compound's gap is typically 0.6 to 1.1 eV too narrow, and can close."], "values": {"mean_charges_e": {"La": 1.81, "Cu": 0.34, "Sn": 1.05, "Se": -1.03, "S": -1.15}, "mean_basin_volumes_Å3": {"La": 21.1, "Cu": 14.3, "Sn": 24.3, "Se": 30.8, "S": 26.6}}, "structure": {"cell": {"a": 4.076, "b": 13.313, "c": 10.915}, "sites": [["La", "4a", 0, 0, 0], ["Cu", "4c", 0, 0.4748, 0.25], ["Sn", "4c", 0, 0.7529, 0.25], ["Se", "8f", 0, 0.3504, 0.0823], ["S", "4c", 0, 0.0709, 0.25]], "relaxed_in": "r²SCAN", "starting_structure": "a calculated one from the Open Quantum Materials Database"}, "ground_state": {"method": "r²SCAN", "program": "our DFT code", "energy_above_hull_meV_per_atom": 120, "magnetic_order": "none"}, "run_times": {"this_property": ["Our DFT code, r²SCAN single point with Bader charges (12 atoms, 144 k-points): 30 s on 4 vCPUs (AMD EPYC)."]}}